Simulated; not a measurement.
{"formula": "Ti3V3Pt2", "space_group": "Pmm2", "property": "magnetic ground state among collinear orders", "method": {"name": "r²SCAN", "program": "dft", "known_error": "On metals of V to Ni other than oxides and halides in our tests, it told rightly whether a magnet has a net moment or is an antiferromagnet in 82 of 96, made strong magnets' net moments 14% too large on average, and gave moments to 13 of 22 that have no magnetic order. Its competing phases and elements may have used any of our builds. Put on one zero, their energies agreed within 0.13 meV per atom in nine of ten, but about one magnetic run in fifty ended in another state."}, "notes": ["The moments are spins alone, and a site's is that within a sphere whose radius is about 0.4 of its atom's shortest bond.", "A label such as Ti1 counts that element's sites, in the structure's order.", "The values with spin–orbit coupling rest on a further run, with no atom moved and the spins started along c. All the others leave it out.", "Plain r²SCAN's moments in the antiferromagnetic metals that we tested were about right where the measured ones are large, but 1 to 2 μB too high where those are about 2 μB or less. Plain r²SCAN also gives moments, small or large, to many metals that have no magnetic order."], "caution": "Some of these results are doubtful; see the notes after them.", "structure": {"cell": {"a": 4.878, "b": 4.916, "c": 4.916}, "sites": [["Ti", "1a", 0, 0, 0], ["Ti", "2h", 0.5, 0.2521, 0.257], ["V", "1a", 0, 0, 0.5071], ["V", "2f", 0.2494, 0.5, 0.7526], ["Pt", "1b", 0, 0.5, 0.2538], ["Pt", "1c", 0.5, 0, 0.756]], "relaxed_in": "r²SCAN", "starting_structure": "a calculated one from the Open Quantum Materials Database"}, "values": {"magnetic_order": "antiferromagnetic", "kind_of_order_is_decided_in_this_method": true, "net_moment_μB_per_formula_unit": 0.0, "site_moments_μB": {"Ti1": [0.12, -0.12], "V1": [0.92, -0.92], "V2": [0.39, -0.39]}, "with_spin_orbit": {"sizes_of_spin_moments_μB": {"V": {"from": 0.38, "to": 0.89}}}, "without_it_on_the_same_k_points": {"sizes_of_spin_moments_μB": {"V": {"from": 0.4, "to": 0.91}}}, "list_of_orders": [{"order": "the ground state's order (spins opposed in half of the V2–V2 pairs at 2.44 Å, all of the V1–V1 pairs at 4.88 Å and none at 4.92 Å)", "energy_meV_per_magnetic_atom": -14.1}, {"order": "spins opposed in 3/4 of the V1–V1 pairs at 4.88 Å and none at 4.92 Å (0.4 μB on only 1/3 of the V)", "energy_meV_per_magnetic_atom": -0.8}, {"order": "spins opposed in all of the V1–V1 pairs at 4.88 Å and all at 4.92 Å (0.3 μB on only 1/3 of the V)", "energy_meV_per_magnetic_atom": -0.1}, {"order": "no moments", "energy_meV_per_magnetic_atom": 0}]}, "ground_state": {"method": "r²SCAN", "program": "dft", "energy_above_hull_meV_per_atom": 6}, "notes_on_the_results": {"notes": ["By their coarse meshes of k-points, the list's energies can be several meV off.", "The crystal lies 6 meV per atom above another structure of this formula, one from OQMD in space group R32.", "Spins are opposed in all of the V1–V1 pairs at 4.88 Å and in half at 4.92 Å. The spins form alternating (101) layers, 3.5 Å apart. Only some starts reach its moments, and DFT often gives such a metal moments that the real one lacks, so this one's may not be real.", "This is the lowest state found from 12 collinear starts. The list's distances and energies, per magnetic atom, are from rougher runs with fewer k-points, on the structure relaxed from parallel spins. With the two compared states relaxed and with the full k-points, this state lies 21 meV per magnetic atom below the state without moments. The list leaves out further states, from 0.0 up. The atoms that count as magnetic here are 1/3 of the V."]}}